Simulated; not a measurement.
{"formula": "Ni2CrSe4", "space_group": "Imma", "property": "Bader charges", "method": {"name": "r²SCAN, with Bader's analysis of the density", "program": "our DFT code", "known_error": "In our tests on over 100 crystals, our DFT code's and VASP's mean charges of an element differed by 0.01 e in the median, and by about 0.3 e at most, in perchlorates, where our DFT code's match a calculation with all the electrons."}, "notes": ["Sites are numbered by element in the order of the structure's list, and are given only where an element's atoms differ by 0.05 e or more.", "A Bader charge is not an oxidation state: in a salt it's usually smaller, and in an alloy it also counts how the atoms share the space.", "Our own script averages the atoms' charges, and gives any maximum of the density on a bond between two like atoms of a non-metal or metalloid to those atoms.", "Electrons between the atoms, as in an electride, count as an atom's unless the density has a maximum there.", "The remaining notes are on the crystal's structure and ground state.", "Without a U, r²SCAN can turn an insulating sulfide or selenide with moments into a metal, as r²SCAN did GaV₄S₈ in our tests, though most such metals had no gap in HSE06 either.", "r²SCAN can give a metal moments that are too large, or that the real one lacks, and can choose the wrong order."], "values": {"mean_charges_e": {"Ni": 0.53, "Cr": 1.22, "Se": -0.57}, "charges_of_unlike_sites_e": {"Ni1": 0.58, "Ni2": 0.48, "Se1": -0.63, "Se2": -0.52}, "mean_basin_volumes_Å3": {"Ni": 12.5, "Cr": 10.3, "Se": 23.9}}, "structure": {"cell": {"a": 7.116, "b": 7.243, "c": 10.166}, "sites": [["Ni", "4a", 0, 0, 0], ["Ni", "4e", 0, 0.25, 0.6256], ["Cr", "4c", 0.25, 0.25, 0.25], ["Se", "8h", 0, 0.0098, 0.2405], ["Se", "8i", 0.2347, 0.25, 0.0041]], "relaxed_in": "r²SCAN", "starting_structure": "a calculated one from the Alexandria database"}, "ground_state": {"method": "r²SCAN", "program": "our DFT code", "energy_above_hull_meV_per_atom": 23, "magnetic_order": "ferrimagnetic"}, "run_times": {"this_property": ["Our DFT code, r²SCAN single point with Bader charges (14 atoms, 384 k-points, spin-polarised): 74 s on 16 vCPUs (AMD EPYC)."]}}